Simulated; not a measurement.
{"formula": "ZnInGaO4", "space_group": "R3m", "property": "point defect", "of": {"defect": "P on O's site", "site": ["O", "3a", 0, 0, 0.0977]}, "method": {"name": "DD-RSH-CAM supercell at one k-point, with the atoms relaxed from where r²SCAN left them after a search in PBEsol, and corrected for its size, with r²SCAN's changes of energy in a larger supercell of 175 atoms", "program": "VASP 6.6.1, with our DFT code for the band gap and the permittivities, and pydefect 0.10.1 for the correction", "known_error": "This sort of defect wasn't checked systematically, but donors' levels deeper than 0.1 eV were 0.4 eV from measured ones on average, and anion vacancies' 0.2 eV; those tests had no larger supercell and no relaxation in the hybrid. This method failed a later check on impurities of many sorts, though it would have passed without the cases in Ge. It missed 6 of 24 measured levels, and we allowed at most a fifth. With each missed one put at a band edge, it was off by 19% of the gap on average, and a guess of mid-gap by 28%. That leaves out 82 more, which it hadn't settled or hadn't been run for. Of the 17 in hosts other than Ge it missed 3, and was off by 14%, against that guess's 25%."}, "notes": ["In our tests on nine oxides of Zn, Cd or main-group metals, DD-RSH-CAM's gap was always wider than the measured one, by 0.7 eV on average. So this gap may be too wide, and levels may lie nearer one edge or both than is given.", "The remaining notes are on the crystal's structure and ground state.", "The gap of an oxide of Zn, Cd, In or tetravalent Sn in r²SCAN is often half the real one."], "caution": "Some of these results are doubtful; see the notes after them.", "structure": {"cell": {"a": 3.311, "c": 25.764}, "sites": [["Zn", "3a", 0, 0, 0], ["In", "3a", 0, 0, 0.2157], ["Ga", "3a", 0, 0, 0.4316], ["O", "3a", 0, 0, 0.0977], ["O", "3a", 0, 0, 0.3553], ["O", "3a", 0, 0, 0.5074], ["O", "3a", 0, 0, 0.9235]], "relaxed_in": "r²SCAN", "starting_structure": "a calculated one from the Materials Project"}, "values": {"host_band_gap_eV": 4.47, "stable_charges": [3, 1, -1], "further_charges_may_be_stable": true, "transition_levels": [{"charges": "+3/+1", "above_valence_band_eV": 3.14, "below_conduction_band_eV": 1.33}, {"charges": "+1/-1", "above_valence_band_eV": 4.04, "below_conduction_band_eV": 0.43}]}, "ground_state": {"method": "r²SCAN", "program": "our DFT code", "energy_above_hull_meV_per_atom": 22, "magnetic_order": "none"}, "notes_on_the_results": {"notes": ["Charges from +3 to −1 were calculated, in a supercell of 63 atoms whose images lie 9.9 Å apart. There, at one mean-value k-point, away from Γ, VASP relaxed 74 defect structures with PBEsol, and then, with r²SCAN, the best at each charge that the defect held. A relaxation stops, often at its first step in the second functional, once it is predicted to gain under 4 meV more in the first or 8 meV in the second, and that gain is counted. One that runs out of steps may have up to 50 meV left. The size correction (after Kumagai and Oba) uses a static permittivity of 9.4 to 13.0 by axis. Each of three sites of O had its own search through the charges. The numbers here are for the site O1, on which the defect costs least in r²SCAN, to within 0.05 eV, at a charge of +1. Of the four sites that O has, only three were calculated.", "VASP then relaxed the perfect cell and five of the defect's structures in DD-RSH-CAM, on the same lattice. The perfect cell's atoms moved by up to 0.02 Å, which gained 0.05 eV, and the defect's structures were given the same moves beforehand. The valence-band top is the perfect cell's highest level, moved by r²SCAN's step from its k-point to the true top. The gap of 4.47 eV is DD-RSH-CAM's by our DFT code on r²SCAN's structure, plus the 0.05 eV by which relaxing widened it at the cell's k-point. DD-RSH-CAM's share of exact exchange falls from 100% at short range to 24% at long range, which is the inverse of the crystal's electronic permittivity, and is half way between at 0.3 Å.", "With r²SCAN, VASP also relaxed the states that are stable or nearly so in a larger supercell, of 175 atoms whose images lie 12.8 Å apart, and corrected them likewise. That changed their energies by −0.04 eV at +3, −0.09 eV at +2, −0.02 eV at +1, −0.19 eV at 0 and −0.17 eV at −1. DD-RSH-CAM wasn't run in that cell, and its energies at those charges are given the same changes.", "As the Fermi level rises through the gap, the defect's charge goes from +3 to +1, then −1. (+3/+1) lies 3.14 eV above the valence-band top and 1.33 eV below the conduction-band bottom. It takes more than one electron at once (negative U), and there the charge +2 lies 1.03 eV higher. (+1/−1) lies 4.04 eV above the valence-band top and 0.43 eV below the conduction-band bottom. It takes more than one electron at once (negative U), and there the charge 0 lies 0.40 eV higher by a hydrogen-like estimate.", "Counting from the valence-band top, the study from r²SCAN's energies, in HSE06's gap of 3.0 eV, has (+3/+1) at 1.82 eV; (+1/−1) at 2.96 eV. That puts (+3/+1) 1.19 eV and (+1/−1) 0.05 eV below HSE06's conduction-band bottom.", "At a charge of −1, it has 3 Ga at 2.18 Å and 1 In at 2.49 Å, where O had 3 Ga at 1.91 Å, and lies 0.4 Å off the site. At a charge of +1, it has 1 O at 1.64 Å, where O had 3 Ga at 1.91 Å (of which 3 Ga are now 2.15 to 2.29 Å away), and lies 0.7 Å off the site, and one Ga atom has moved 0.7 Å away from the defect's site. At a charge of +3, it has 3 O at 1.57 to 1.64 Å, where O had 3 Ga at 1.91 Å (of which 3 Ga are now 2.36 to 2.86 Å away), and lies 1.3 Å off the site, and one In atom has moved 1.1 Å away from the defect's site.", "The defect's own relaxation in DD-RSH-CAM gained 0.16 eV at +3, 0.16 eV at +2, 0.06 eV at +1, 0.07 eV at 0 and 0.08 eV at −1.", "The levels on the other sites are only for information, and are from r²SCAN's energies in the first supercell, counted from HSE06's valence-band top. On O2 it costs 0.28 eV less in mid-gap, and has (+3/0) at 2.13 eV; (0/−1) at 2.47 eV. On O4 it costs 0.19 eV less in mid-gap, and has (+3/+1) at 2.14 eV; (+1/−1) at 2.22 eV.", "No charge more positive than +3 was calculated, though it may reach one, so a level may be missing. Only the nearest neighbours are listed, so longer bonds may be left out. An element's sites are numbered in the order in which the structure lists them.", "The functionals r²SCAN, HSE06 and DD-RSH-CAM agree that this defect can turn positive (a donor level) or negative (an acceptor level), and that it is stable at a charge of +3, +1 and −1. A level counts here however deep it is, and needn't dope the crystal. Further charges may be stable in each. Of the levels that can be compared, (+3/+1) differs most: r²SCAN, HSE06 and DD-RSH-CAM put it 60%, 65% and 70% of the way up their gaps, and differ by 10% of the gap. These results aren't independent: each hybrid starts from r²SCAN's structures and spins and tries no other charge, and r²SCAN takes HSE06's band edges."]}, "run_times": {"this_property": ["Our DFT code, r²SCAN DFPT permittivity and Born charges with their ground state (7 atoms, 256 k-points, further k-points of its own for the field's response): 12 s on 16 vCPUs (AMD EPYC).", "Our DFT code, RPA@r²SCAN dielectric matrix at one q-point with its ground state (7 atoms, 16 k-points, 732 empty bands, 150 eV screening cutoff): 9 s on 4 vCPUs (AMD EPYC).", "Our DFT code, DD-RSH-CAM single point (7 atoms, 121 k-points): 15 s on 16 vCPUs (AMD EPYC).", "Our DFT code, DD-RSH-CAM's screened stand-in single point with band energies (7 atoms, 121 k-points, bands at 3 k-points): 36 s on 16 vCPUs (AMD EPYC).", "Our DFT code, r²SCAN single point (7 atoms, 121 k-points): 4 s on 4 vCPUs (AMD EPYC).", "Our DFT code, HSE06 single point with band energies (7 atoms, 121 k-points, bands at 3 k-points): 31 s on 16 vCPUs (AMD EPYC).", "Our DFT code, r²SCAN single point with band energies (7 atoms, 432 k-points, bands at 4 k-points): 5 s on 4 vCPUs (AMD EPYC).", "Our DFT code, r²SCAN DFPT Γ-point phonons, permittivity and Born charges with their ground state (7 atoms, 256 k-points, further k-points of its own for the field's response): 15 s on 16 vCPUs (AMD EPYC).", "pydefect, finite-size charge corrections, 89 runs: 1 to 3 s each on 4 vCPUs, summing to 3.0 min.", "Its runs, timed or not, include those on the perfect crystal, and the semilocal search for the defect's structures."]}}